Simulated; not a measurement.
{"formula": "LiSi2N3", "space_group": "Cmc2_1", "property": "lattice thermal conductivity", "of": {"temperature_K": 600}, "method": {"name": "the phonons' Boltzmann equation with three-phonon, four-phonon and isotope scattering, and wave-like tunnelling between branches, on forces from r²SCAN", "program": "The DFT code, phono3py 4.13 and FourPhonon 1.3, with our own scripts for the force constants", "known_error": "In our test of r²SCAN near 300 K on 44 crystals that are bonded in three dimensions, it lay typically 13% above single crystals' measured values and 50% above polycrystals', and one in ten was off by a factor of 2."}, "notes": ["The crystal is taken as perfectly ordered, and any mixing of its elements on one kind of site, as in a solid solution, would usually lower the conductivity, and greatly if their masses differ widely.", "The conductivity is a mean over directions, for the perfect lattice as it is at 0 K, whether or not that survives to this temperature.", "The force constants were fitted to the forces in 118 randomly displaced supercells, with Born charges found by perturbation theory with r²SCAN.", "The strongest bonds set the cubic forces' share, which says little of a loosely held atom.", "The carriers' medians are weighted by the heat that each mode carries, and that of the free path needn't be the product of the other two. These medians follow whichever modes still carry the heat, so more scattering can raise them.", "Branches are counted from the lowest at each wavevector.", "The phonons' mesh has 810 wavevectors, and a listed mode's share of the heat is that of all its equivalent wavevectors together. The modes nearest Γ also stand for the longer waves that the mesh misses, so their shares, and those of the lowest frequencies, depend on the mesh.", "Tunnelling between branches is in the conductivity, and is left out of the shares of the heat and of the medians.", "The grains' walls are taken to scatter every phonon. The values by axis within one grain have the bulk crystal's tunnelling.", "An element's sites are numbered in the order in which the structure lists them.", "Wavevectors q are in the reciprocal axes of the conventional cell.", "The remaining notes are on the crystal's structure and ground state.", "The gap in r²SCAN is typically 20 to 30% too narrow, by our tests."], "values": {"conductivity_W_per_m_K": 26, "conductivity_by_axis_W_per_m_K": {"a": 21, "b": 28, "c": 28}, "isotopically_pure_conductivity_W_per_m_K": 26, "conductivity_in_100_nm_grains_W_per_m_K": 16, "conductivity_by_axis_within_one_100_nm_grain_W_per_m_K": {"a": 14, "b": 17, "c": 18}, "frequency_below_which_heat_is_carried_in_100_nm_grains_cm-1": {"50%": 188, "90%": 462}, "percent_of_heat_by_the_lowest_three_branches_in_100_nm_grains": 71, "lattice_thermal_diffusivity_mm2_per_s": 7.1, "isochoric_heat_capacity_MJ_per_m3_K": 3.59, "heat_carriers": {"median_free_path_nm": 51, "median_speed_km_per_s": 5.8, "median_lifetime_ps": 7.8, "percent_of_heat_capacity_that_carries_half_the_heat": 1.3}, "frequency_below_which_heat_is_carried_cm-1": {"50%": 153, "90%": 332}, "percent_of_heat_by_frequency_cm-1": {"0 to 100": 26, "100 to 200": 43, "200 to 300": 18, "300 to 400": 4, "400 to 500": 2, "500 to 600": 2, "over 600": 4}, "percent_of_heat_by_branch": {"1": 30, "2": 35, "3": 16, "4": 4, "5": 2, "6": 2, "7 to 36": 12}, "modes_that_carry_the_most_heat": [{"branch": 2, "at": "q = (0, 1/9, 0)", "equivalent_wavevectors": 2, "frequency_cm-1": 49, "speed_km_per_s": 6.9, "lifetime_ps": 94, "percent_of_heat": 2.8}, {"branch": 2, "at": "q = (0, 0, 1/9)", "equivalent_wavevectors": 2, "frequency_cm-1": 51, "speed_km_per_s": 6.5, "lifetime_ps": 76, "percent_of_heat": 2.3}, {"branch": 1, "at": "q = (1/5, 1/9, 1/9)", "equivalent_wavevectors": 8, "frequency_cm-1": 83, "speed_km_per_s": 6.4, "lifetime_ps": 24, "percent_of_heat": 2.0}, {"branch": 2, "at": "q = (1/5, 1/9, 0)", "equivalent_wavevectors": 4, "frequency_cm-1": 67, "speed_km_per_s": 6.5, "lifetime_ps": 38, "percent_of_heat": 1.8}, {"branch": 1, "at": "q = (0, 0, 1/9)", "equivalent_wavevectors": 2, "frequency_cm-1": 45, "speed_km_per_s": 5.8, "lifetime_ps": 71, "percent_of_heat": 1.7}, {"branch": 1, "at": "q = (1/5, 1/9, 0)", "equivalent_wavevectors": 4, "frequency_cm-1": 65, "speed_km_per_s": 6.5, "lifetime_ps": 35, "percent_of_heat": 1.6}, {"branch": 1, "at": "q = (0, 1/9, 0)", "equivalent_wavevectors": 2, "frequency_cm-1": 44, "speed_km_per_s": 6.2, "lifetime_ps": 67, "percent_of_heat": 1.6}, {"branch": 1, "at": "q = (1/5, 0, 1/9)", "equivalent_wavevectors": 4, "frequency_cm-1": 68, "speed_km_per_s": 6.4, "lifetime_ps": 29, "percent_of_heat": 1.4}], "heat_capacity_weighted_anharmonic_linewidth_percent_of_frequency": 1.1, "cubic_forces_at_classical_thermal_displacements_percent_of_harmonic": 16, "four_phonon_percent_of_heat_carrying_phonons_scattering": 12, "tunnelling_percent_of_conductivity": 3}, "structure": {"cell": {"a": 9.206, "b": 5.286, "c": 4.778}, "sites": [["Li", "4a", 0, 0.159, 0], ["Si", "8b", 0.1658, 0.3366, 0.4875], ["N", "4a", 0, 0.2255, 0.5666], ["N", "8b", 0.1981, 0.3606, 0.126]], "relaxed_in": "r²SCAN", "starting_structure": "a calculated one from the Materials Project"}, "ground_state": {"method": "r²SCAN", "program": "dft", "energy_above_hull_meV_per_atom": 0, "magnetic_order": "none"}, "notes_on_the_results": {"notes": ["The conductivity would be 20% higher without four-phonon scattering, and unchanged in the relaxation-time approximation.", "Our own correction for the longest sound waves, which phono3py's mesh samples poorly, gives 10% of the conductivity.", "Tunnelling isn't calculated again for the mean values without four-phonon scattering, with one isotope of each element and in grains, but is held at 0.70 W/(m K).", "By the fitted force constants, the lowest optical mode at Γ is 269 cm⁻¹, moving the atoms mostly along b, with 48% of its kinetic energy on Si and 45% on N (28% on N1 and 17% on N2); and the lowest mode of the waves that double the cell, at the zone-boundary point q = (1, 0, 0), is 138 cm⁻¹, moving the atoms mostly along b, with 52% of its kinetic energy on Si and 47% on N (41% on N2).", "A separate calculation of its harmonic spectrum, by frozen waves, found no imaginary mode at its own wavevectors."]}, "run_times": {"this_property": ["Drawing of randomly displaced supercells: 2 s on 4 vCPUs (Intel Xeon).", "r²SCAN single point, 86 runs: from 5 s (36 atoms, 12 k-points) to 26 s (48 atoms, 9 k-points) on 4 vCPUs, summing to 16 min.", "r²SCAN single point, 36 runs (60 atoms): from 4 s (2×2×2 k-mesh) to 10 s (12 k-points) on 16 vCPUs, summing to 4.6 min.", "r²SCAN DFPT permittivity and Born charges with their ground state (12 atoms, 96 k-points, further k-points of its own for the field's response): 16 s on 4 vCPUs (Intel Xeon 6975P-C).", "phono3py and FourPhonon, phonon Boltzmann transport with three-phonon scattering and randomly sampled four-phonon processes, after a fit of force constants to given forces (12 atoms, 810 three-phonon q-points): 4.4 min on 16 vCPUs (AMD EPYC).", "Together these used 3.5 vCPU-hours."]}}